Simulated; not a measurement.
{"formula": "La2MgPdO6", "space_group": "P2_1/c", "property": "lattice thermal conductivity", "of": {"temperature_K": 600}, "method": {"name": "the phonons' Boltzmann equation with three-phonon, four-phonon and isotope scattering, and wave-like tunnelling between branches, on forces from r²SCAN", "program": "The DFT code, phono3py 4.13 and FourPhonon 1.3, with our own scripts for the force constants", "known_error": "In our test of r²SCAN near 300 K on 7 crystals with such strongly damped phonons, it was typically a factor of 1.4 from the measured value, and mostly too low."}, "notes": ["The crystal is taken as perfectly ordered, and any mixing of its elements on one kind of site, as in a solid solution, would usually lower the conductivity, and greatly if their masses differ widely.", "The conductivity is a mean over directions, for the perfect lattice as it is at 0 K, whether or not that survives to this temperature.", "The force constants were fitted to the forces in 70 randomly displaced supercells, with Born charges found by perturbation theory with r²SCAN.", "The strongest bonds set the cubic forces' share, which says little of a loosely held atom.", "The carriers' medians are weighted by the heat that each mode carries, and that of the free path needn't be the product of the other two. These medians follow whichever modes still carry the heat, so more scattering can raise them.", "Branches are counted from the lowest at each wavevector.", "The phonons' mesh has 405 wavevectors, and a listed mode's share of the heat is that of all its equivalent wavevectors together. The modes nearest Γ also stand for the longer waves that the mesh misses, so their shares, and those of the lowest frequencies, depend on the mesh.", "Tunnelling between branches is in the conductivity, and is left out of the shares of the heat and of the medians.", "Wavevectors q are in the reciprocal axes of the conventional cell.", "The remaining notes are on the crystal's structure and ground state.", "In our tests on compounds of Rh, Ir, Pd, Pt or Au with oxygen or a halogen, the gap in r²SCAN was typically 30 to 50% narrower than HSE06's, which may itself be too wide."], "caution": "Some of these results are doubtful; see the notes after them.", "structure": {"cell": {"a": 5.579, "b": 5.611, "c": 9.656, "beta": 125.22}, "sites": [["La", "4e", 0.2581, 0.0384, 0.7499], ["Mg", "2a", 0, 0, 0], ["Pd", "2d", 0.5, 0, 0.5], ["O", "4e", 0.1731, 0.017, 0.253], ["O", "4e", 0.2588, 0.71, 0.0429], ["O", "4e", 0.3346, 0.2156, 0.0433]], "relaxed_in": "r²SCAN", "starting_structure": "a calculated one from the Alexandria database"}, "values": {"conductivity_W_per_m_K": 2.4, "conductivity_by_axis_W_per_m_K": {"a": 2.6, "b": 2.2, "c": 2.6}, "principal_conductivities_W_per_m_K": [2.2, 2.4, 2.6], "isotopically_pure_conductivity_W_per_m_K": 2.4, "conductivity_in_100_nm_grains_W_per_m_K": 2.0, "conductivity_by_axis_within_one_100_nm_grain_W_per_m_K": {"a": 2.0, "b": 1.9, "c": 2.0}, "frequency_below_which_heat_is_carried_in_100_nm_grains_cm-1": {"50%": 62, "90%": 317}, "percent_of_heat_by_the_lowest_three_branches_in_100_nm_grains": 72, "lattice_thermal_diffusivity_mm2_per_s": 0.77, "isochoric_heat_capacity_MJ_per_m3_K": 3.15, "heat_carriers": {"median_free_path_nm": 23, "median_speed_km_per_s": 3.0, "median_lifetime_ps": 7.3, "percent_of_heat_capacity_that_carries_half_the_heat": 0.35}, "frequency_below_which_heat_is_carried_cm-1": {"50%": 53, "90%": 193}, "percent_of_heat_by_frequency_cm-1": {"0 to 50": 44, "50 to 100": 39, "100 to 150": 5, "150 to 200": 3, "200 to 250": 1, "250 to 300": 1, "300 to 350": 2, "350 to 400": 1, "over 400": 5}, "percent_of_heat_by_branch": {"1": 27, "2": 26, "3": 26, "4": 2, "5": 3, "6": 1, "7 to 60": 16}, "modes_that_carry_the_most_heat": [{"branch": 3, "at": "q = (1/9, 0, −1/5)", "equivalent_wavevectors": 2, "frequency_cm-1": 47, "speed_km_per_s": 5.9, "lifetime_ps": 18, "percent_of_heat": 5.0}, {"branch": 3, "at": "q = (1/9, 1/9, −1/5)", "equivalent_wavevectors": 4, "frequency_cm-1": 61, "speed_km_per_s": 5.5, "lifetime_ps": 8.7, "percent_of_heat": 3.5}, {"branch": 3, "at": "q = (1/9, 0, 0)", "equivalent_wavevectors": 2, "frequency_cm-1": 49, "speed_km_per_s": 5.7, "lifetime_ps": 12, "percent_of_heat": 3.3}, {"branch": 3, "at": "q = (0, 1/9, 1/5)", "equivalent_wavevectors": 4, "frequency_cm-1": 62, "speed_km_per_s": 5.1, "lifetime_ps": 8.1, "percent_of_heat": 2.9}, {"branch": 3, "at": "q = (0, 0, 1/5)", "equivalent_wavevectors": 2, "frequency_cm-1": 53, "speed_km_per_s": 5.9, "lifetime_ps": 9.0, "percent_of_heat": 2.7}, {"branch": 3, "at": "q = (0, 1/9, 0)", "equivalent_wavevectors": 2, "frequency_cm-1": 36, "speed_km_per_s": 5.0, "lifetime_ps": 15, "percent_of_heat": 2.6}, {"branch": 3, "at": "q = (1/9, 1/9, 0)", "equivalent_wavevectors": 4, "frequency_cm-1": 62, "speed_km_per_s": 5.4, "lifetime_ps": 5.3, "percent_of_heat": 2.1}, {"branch": 1, "at": "q = (1/9, 0, −1/5)", "equivalent_wavevectors": 2, "frequency_cm-1": 26, "speed_km_per_s": 3.3, "lifetime_ps": 23, "percent_of_heat": 2.0}], "heat_capacity_weighted_anharmonic_linewidth_percent_of_frequency": 4.8, "cubic_forces_at_classical_thermal_displacements_percent_of_harmonic": 21, "four_phonon_percent_of_heat_carrying_phonons_scattering": 11, "tunnelling_percent_of_conductivity": 22}, "ground_state": {"method": "r²SCAN", "program": "dft", "energy_above_hull_meV_per_atom": 0, "magnetic_order": "none"}, "notes_on_the_results": {"notes": ["The direction of the lowest principal value lies along b.", "The conductivity would be 10% higher without four-phonon scattering, and unchanged in the relaxation-time approximation.", "Our own correction for the longest sound waves, which phono3py's mesh samples poorly, gives 15% of the conductivity.", "The grains' walls are taken to scatter every phonon. The conductivity in grains includes 0.53 W/(m K) of tunnelling, which was calculated again with the walls' scattering added to the modes' widths. The values by axis within one grain include tunnelling.", "Tunnelling isn't calculated again for the mean values without four-phonon scattering and with one isotope of each element, but is held at 0.53 W/(m K).", "By the fitted force constants, the lowest optical mode at Γ is 84 cm⁻¹, with 91% of its kinetic energy on La; and the lowest mode of the waves that double the cell, at q = (0, 0, 1/2), is 64 cm⁻¹, with 72% of its kinetic energy on La, 13% on O and 11% on Pd. A mode can be low because its atoms are heavy, so these shares needn't show which atom is held most loosely.", "At 600 K its phonons are strongly damped. Heat then also shifts their frequencies, which is left out, and can change the value by a third or more.", "A separate calculation of its harmonic spectrum, by frozen waves, found no imaginary mode at its own wavevectors."]}, "run_times": {"this_property": ["Drawing of randomly displaced supercells: 2 s on 4 vCPUs (Intel Xeon).", "r²SCAN single point, 41 runs: from 18 s (80 atoms, 4 k-points) to 3.2 min (100 atoms, 2×2×2 k-mesh) on 4 vCPUs, summing to 33 min.", "r²SCAN single point, 33 runs: from 6 s (80 atoms, 4 k-points) to 41 s (100 atoms, 6 k-points) on 16 vCPUs, summing to 12 min.", "r²SCAN DFPT permittivity and Born charges with their ground state (20 atoms, 75 k-points, further k-points of its own for the field's response): 73 s on 16 vCPUs (Intel Xeon).", "phono3py and FourPhonon, phonon Boltzmann transport with three-phonon scattering and randomly sampled four-phonon processes, after a fit of force constants to given forces (20 atoms, 405 three-phonon q-points): 7.3 min on 16 vCPUs (AMD EPYC).", "Together these used 7.5 vCPU-hours."]}}